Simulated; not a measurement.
{"formula": "Y2RhSi3", "space_group": "P6_3/mmc", "property": "surface energy and work function", "of": {"face": "(1 0 -1 0)", "terminations": ["2 Y, with Y at 0.10 Å beneath it as cut", "Y, with 4 Si at 1.08 Å beneath it as cut"]}, "method": {"name": "r²SCAN on a slab", "program": "dft", "known_error": "In our r²SCAN tests, work functions were 0.2 eV too low on average and up to 0.7 (37 faces of 16 crystals), and five elements' mean surface energies within 21% of measurement; compounds' are untested."}, "notes": ["The surface stress is rough: in our test on one face of a metal, it went from 0.8 to 1.9 N/m with the mesh and the thickness.", "The cut parts a slightly buckled plane of atoms, and a face that ends in the whole plane can have very different values.", "The cut breaks 30.9 Y–Si (3.09 to 3.12 Å), 6.2 Si–Si (2.36 Å) and 6.2 Y–Rh (3.02 Å) bonds per nm², for the two new faces together.", "The slab's two sides differ, so its energy and stress are their means, and any pair of numbers is in the order of the terminations.", "The slab is bare and stoichiometric. A learned potential (PET-OMat) chose its cut and starting positions, from which r²SCAN relaxed it, with its middle held. A reconstruction may have been missed, and no other thickness was tried."], "values": {"mean_surface_energy_J_per_m2": 1.88, "work_function_eV": [2.75, 3.59], "mean_tensile_surface_stress_averaged_over_directions_N_per_m": 0.6, "outer_atoms_move_out_from_slab_middle_A": [{"Y": -0.25}, {"Y": -0.33}]}, "structure": {"cell": {"a": 8.139, "c": 7.965}, "sites": [["Y", "2b", 0, 0, 0.25], ["Y", "6h", 0.4927, 0.9854, 0.25], ["Rh", "4f", "1/3", "2/3", 0.5282], ["Si", "12k", 0.1672, 0.3344, 0.5001]], "relaxed_in": "r²SCAN", "starting_structure": "a calculated one from the Materials Project", "slab": {"atoms": 48, "thickness_A": 14.1, "surface_cell": {"a": 7.96, "b": 8.14, "gamma": 90.0}}}, "ground_state": {"method": "r²SCAN", "program": "dft", "energy_above_hull_meV_per_atom": 0, "magnetic_order": "none"}, "notes_on_the_results": {"notes": ["Another cut of this face gives 1.83 J/m²."]}, "run_times": {"this_property": ["The learned potential PET-OMat, first guess at the structure, which DFT may not use (24 atoms): 12 s on 4 vCPUs (AMD EPYC).", "The learned potential PET-OMat, screening and relaxations of candidate slabs, 4 runs: from 62 s (at most 112 atoms, 1 face) to 4.0 min (at most 112 atoms, 9 faces) on 16 vCPUs (AMD EPYC), summing to 9.2 min.", "r²SCAN relaxation in a fixed cell, 6 runs (48 atoms, 25 k-points, cell with vacuum): from 33 s (5 steps) to 73 s (6 steps) on 16 vCPUs (AMD EPYC), summing to 5.7 min.", "r²SCAN single point, 9 runs: from 13 s (24 atoms, 441 k-points) to 1.9 min (24 atoms, 637 k-points) on 16 vCPUs (AMD EPYC), summing to 7.3 min.", "Together these used 5.9 vCPU-hours.", "These runs were for 6 cuts of its faces together."]}}